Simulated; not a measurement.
{"formula": "CaCr2O4", "space_group": "Pnma", "property": "lattice thermal conductivity", "of": {"temperature_K": 600}, "method": {"name": "the phonons' Boltzmann equation with three-phonon, four-phonon and isotope scattering but none by spins, and wave-like tunnelling between branches, on forces from r²SCAN+U", "program": "The DFT code, phono3py 4.13 and FourPhonon 1.3, with our own scripts for the force constants", "known_error": "In our test of r²SCAN near 300 K on 44 crystals that are bonded in three dimensions, it lay typically 13% above single crystals' measured values and 50% above polycrystals', and one in ten was off by a factor of 2. None of those was a metal or a magnet, or held hydrogen."}, "notes": ["The conductivity is a mean over directions, for the perfect lattice as it is at 0 K, whether or not that survives to this temperature.", "The force constants were fitted to the forces in 26 randomly displaced supercells, with Born charges found by perturbation theory with PBEsol+U, on the crystal as relaxed in that, with a U of 2.8 eV on Cr.", "The strongest bonds set the cubic forces' share, which says little of a loosely held atom.", "The carriers' medians are weighted by the heat that each mode carries, and that of the free path needn't be the product of the other two. These medians follow whichever modes still carry the heat, so more scattering can raise them.", "The carriers' speed along a direction is only its part that way, and the figures that name no direction are of the mean.", "Branches are counted from the lowest at each wavevector.", "The phonons' mesh has 195 wavevectors, and a listed mode's share of the heat is that of all its equivalent wavevectors together. The modes nearest Γ also stand for the longer waves that the mesh misses, so their shares, and those of the lowest frequencies, depend on the mesh.", "Tunnelling between branches is in the conductivity, and is left out of the shares of the heat and of the medians.", "An element's sites are numbered in the order in which the structure lists them.", "The heat capacity and the diffusivity too are the vibrations' alone.", "Wavevectors q are in the reciprocal axes of the conventional cell.", "The remaining notes are on the crystal's structure and ground state.", "In our tests on oxides, the gap in r²SCAN with a U missed measured ones by 0.5 eV on average, and was about as often too wide as too narrow.", "r²SCAN+U can choose the wrong magnetic order, or give one to a crystal that really has none."], "values": {"conductivity_W_per_m_K": 9.3, "conductivity_by_axis_W_per_m_K": {"a": 6.4, "b": 14, "c": 7.5}, "isotopically_pure_conductivity_W_per_m_K": 9.4, "conductivity_in_100_nm_grains_W_per_m_K": 7.2, "conductivity_by_axis_within_one_100_nm_grain_W_per_m_K": {"a": 4.9, "b": 11, "c": 5.5}, "frequency_below_which_heat_is_carried_in_100_nm_grains_cm-1": {"50%": 144, "90%": 291}, "percent_of_heat_by_the_lowest_three_branches_in_100_nm_grains": 41, "lattice_thermal_diffusivity_mm2_per_s": 2.5, "isochoric_heat_capacity_MJ_per_m3_K": 3.72, "heat_carriers": {"median_free_path_nm": 19, "median_speed_km_per_s": 4.5, "median_lifetime_ps": 3.5, "percent_of_heat_capacity_that_carries_half_the_heat": 1.1}, "heat_carriers_along_the_best_direction": {"median_speed_km_per_s": 3.1, "median_lifetime_ps": 2.5, "percent_of_heat_capacity_that_carries_half_the_heat": 1.5}, "heat_carriers_along_the_worst_direction": {"median_speed_km_per_s": 3.2, "median_lifetime_ps": 4.3, "percent_of_heat_capacity_that_carries_half_the_heat": 0.49}, "frequency_below_which_heat_is_carried_cm-1": {"50%": 118, "90%": 270}, "percent_of_heat_by_frequency_cm-1": {"0 to 100": 41, "100 to 150": 22, "150 to 200": 13, "200 to 250": 10, "250 to 300": 7, "300 to 350": 3, "over 350": 4}, "percent_of_heat_by_branch": {"1": 16, "2": 20, "3": 15, "4": 6, "5": 8, "6": 2, "7 to 84": 34}, "modes_that_carry_the_most_heat": [{"branch": 3, "at": "q = (0, 1/13, 0)", "equivalent_wavevectors": 2, "frequency_cm-1": 76, "speed_km_per_s": 8.6, "lifetime_ps": 21, "percent_of_heat": 4.7}, {"branch": 2, "at": "q = (0, 1/13, 1/3)", "equivalent_wavevectors": 4, "frequency_cm-1": 68, "speed_km_per_s": 5.0, "lifetime_ps": 23, "percent_of_heat": 3.4}, {"branch": 3, "at": "q = (1/5, 1/13, 0)", "equivalent_wavevectors": 4, "frequency_cm-1": 93, "speed_km_per_s": 8.0, "lifetime_ps": 7.8, "percent_of_heat": 2.6}, {"branch": 2, "at": "q = (1/5, 1/13, 1/3)", "equivalent_wavevectors": 8, "frequency_cm-1": 77, "speed_km_per_s": 5.0, "lifetime_ps": 9.1, "percent_of_heat": 2.3}, {"branch": 3, "at": "q = (0, 0, 1/3)", "equivalent_wavevectors": 2, "frequency_cm-1": 90, "speed_km_per_s": 7.4, "lifetime_ps": 9.9, "percent_of_heat": 2.2}, {"branch": 5, "at": "q = (1/5, 1/13, 1/3)", "equivalent_wavevectors": 8, "frequency_cm-1": 128, "speed_km_per_s": 7.8, "lifetime_ps": 3.3, "percent_of_heat": 2.1}, {"branch": 3, "at": "q = (1/5, 0, 0)", "equivalent_wavevectors": 2, "frequency_cm-1": 60, "speed_km_per_s": 8.1, "lifetime_ps": 12, "percent_of_heat": 2.0}, {"branch": 2, "at": "q = (1/5, 1/13, 0)", "equivalent_wavevectors": 4, "frequency_cm-1": 58, "speed_km_per_s": 5.0, "lifetime_ps": 13, "percent_of_heat": 1.7}], "heat_capacity_weighted_anharmonic_linewidth_percent_of_frequency": 1.6, "cubic_forces_at_classical_thermal_displacements_percent_of_harmonic": 19, "four_phonon_percent_of_heat_carrying_phonons_scattering": 6, "tunnelling_percent_of_conductivity": 8}, "structure": {"cell": {"a": 9.091, "b": 2.967, "c": 10.64}, "sites": [["Ca", "4c", 0.2404, 0.25, 0.1594], ["Cr", "4c", 0.0596, 0.25, 0.3871], ["Cr", "4c", 0.0836, 0.25, 0.8991], ["O", "4c", 0.0827, 0.25, 0.573], ["O", "4c", 0.2977, 0.25, 0.839], ["O", "4c", 0.3833, 0.25, 0.525], ["O", "4c", 0.4726, 0.25, 0.2852]], "relaxed_in": "r²SCAN+U (U = 1 eV on Cr)", "starting_structure": "a measured one from the Crystallography Open Database"}, "ground_state": {"method": "r²SCAN+U", "program": "dft", "energy_above_hull_meV_per_atom": 0, "magnetic_order": "antiferromagnetic"}, "notes_on_the_results": {"notes": ["The forces are those of the antiferromagnetic state that was calculated, at 0 K. Its spins then have less symmetry than the crystal, so the fit averages the force constants over their domains, and misses the harmonic forces by 0.5%. Heat that the spins carry is left out, and so is their scattering of phonons. That scattering would lower the lattice's part, above all where the spins are disordered. In our test at 300 K, MnF₂, MnO and MnTe, and NiO and Fe₂O₃ with a U, came out at 0.7 to 1.4 times their measured conductivities, but Cr₂O₃ at 3.4 times.", "The conductivity would be 6% higher without four-phonon scattering, and 1% lower in the relaxation-time approximation.", "Our own correction for the longest sound waves, which phono3py's mesh samples poorly, gives 13% of the conductivity.", "The grains' walls are taken to scatter every phonon. The conductivity in grains includes 0.74 W/(m K) of tunnelling, which was calculated again with the walls' scattering added to the modes' widths. The values by axis within one grain include tunnelling.", "Tunnelling isn't calculated again for the mean values without four-phonon scattering and with one isotope of each element, but is held at 0.74 W/(m K).", "By the fitted force constants, the lowest optical mode at Γ is 133 cm⁻¹, moving the atoms mostly along b, with 71% of its kinetic energy on Cr (59% on Cr1 and 13% on Cr2) and 28% on O (13% on O1); and the lowest mode of the waves that double the cell, at q = (0, 0, 1/2), is 72 cm⁻¹, moving the atoms mostly along a, with 50% of its kinetic energy on Cr (25% on Cr1 and 25% on Cr2), 31% on O and 20% on Ca. A mode can be low because its atoms are heavy, so these shares needn't show which atom is held most loosely.", "A separate calculation of its harmonic spectrum, by frozen waves, found no imaginary mode at its own wavevectors."]}, "run_times": {"this_property": ["Drawing of randomly displaced supercells: 5 s on 4 vCPUs (AMD EPYC).", "r²SCAN+U single point, 30 runs (spin-polarised): from 39 s (168 atoms, 2 k-points) to 4.2 min (280 atoms, 4 k-points) on 16 vCPUs (AMD EPYC), summing to 57 min.", "PBEsol+U single point, 2 runs (56 atoms, spin-polarised): 19 s (24 k-points) and 38 s (64 k-points) on 16 vCPUs (AMD EPYC).", "PBEsol+U relaxation (56 atoms, 24 k-points, spin-polarised, 5 steps): 46 s on 16 vCPUs (Intel Xeon).", "PBEsol+U single point with band energies, 3 runs (56 atoms, 64 k-points, spin-polarised): from 48 s (bands at 9 k-points) to 2.2 min (bands at 68 k-points) on 16 vCPUs (AMD EPYC), summing to 4.2 min.", "PBEsol+U DFPT permittivity and Born charges with their ground state (56 atoms, 36 k-points, further k-points of its own for the field's response, spin-polarised): 2.5 min on 16 vCPUs (AMD EPYC).", "phono3py and FourPhonon, phonon Boltzmann transport with three-phonon scattering and randomly sampled four-phonon processes, after a fit of force constants to given forces (28 atoms, 195 three-phonon q-points): 7.0 min on 16 vCPUs (AMD EPYC).", "Together these used 19 vCPU-hours."]}}